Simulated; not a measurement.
{"material": "amorphous Ge₃₀In₆Se₆₄", "family": "selector and phase-change alloys", "design": {"base": "Se", "second": "Ge", "second_percent": 30, "third": "In", "third_percent": 6, "fourth": null, "fourth_percent": 0}, "nominal_atomic_percent": {"Ge": 30.0, "In": 6.0, "Se": 64.0}, "method": "A learned potential (a NEP) cooled 6 melts of about 100 atoms (starting temperature 1200 K) at 0.7 K/ps, under 0.3 GPa, and another, PET-MAD, annealed them. r²SCAN+rVV10 then relaxed each glass's atoms and volume at 0 K. The melts were cooled under a load, which was chosen to bring six trial glasses near their measured densities. So fast a quench leaves more disorder than a real glass has, and the composition may really crystallise or unmix. VASP then calculated the cells in r²SCAN+rVV10 at one k-point, without spin. A cell counts as relaxed if no force is over 0.15 eV/Å. A learned potential proposes how the ions follow a strain or a field, and directions in which it slides are pinned. That can leave one cell's modulus a fifth too high. The moduli are Voigt's averages, an upper bound. Neighbours are counted within 0.4 Å of the sum of their covalent radii but not across four-membered rings, and their means are over the atoms. The mean bond length averages each kind of bond's median. The formation energy is from the elements' crystals and molecules, whose runs had their own cutoff and k-meshes, with no correction. The electrons' responses are plain r²SCAN's. The spectrum is of independent electrons on a finer mesh, with the empty bands raised by HSE06's shift. Tauc's line is fitted where α is 100,000 to 400,000 per cm. The index is at 1550 nm, from that spectrum alone. The index leaves out the defects' absorption, below the Tauc gap or under 0.25 eV in r²SCAN. A nearly gapless cell's index can be a fifth from the others'.", "check_against_measurements": {"summary": "Against measurements on chalcogenide films and glasses, this method's mean error, and its root-mean-square error in a change, were: density 3% low and 4% (32 cases, and 1 with no value); Young's modulus 14% low and 20% (32 cases); index 7% high and 11% (18 cases); dielectric constant κ 4% high and 24% (8 cases, and 2 with no value); Tauc gap 22% low and 29% (27 cases). Over amorphous materials of all sorts, they were 1% high and 2% for 50 bond lengths, and 1% high and 13% for 53 coordination numbers. Between like materials the Tauc gap did no better than predicting no change. There were too few cases to judge dielectric constant κ. No formation energy or thermal conductivity was compared.", "properties": {"density": {"bar": "met", "least_change_taken_as_resolved": "10%"}, "Young's modulus": {"bar": "missed, with an error in a change of 20%, against a bar of 13% and 44% for predicting no change", "least_change_taken_as_resolved": "22%"}, "refractive index": {"bar": "missed, with an error in a change of 11%, against a bar of 3.5% and 22% for predicting no change", "least_change_taken_as_resolved": "13%"}, "mean bond length": {"bar": "missed, with an error in a change of 2.7% among films, against a bar of 2% and 22% for predicting no change", "least_change_taken_as_resolved": "4%"}, "mean coordination number": {"bar": "missed, with an error in a change of 13% (15% among films), against a bar of 10% and 69% for predicting no change", "least_change_taken_as_resolved": "17%"}}, "failed": {"Tauc gap, between like materials": "an error in a change of 29%, against a bar of 9% and 24% for predicting no change"}}, "remarks": ["Tauc's line is fitted to the cells' mean r²SCAN spectrum of independent electrons, raised by that much, where α is 100,000 to 400,000 cm⁻¹."], "density_g_per_cm3": {"mean": 4.386, "standard_error": 0.021, "cells": 6}, "youngs_modulus_gpa": {"mean": 17.931, "standard_error": 0.849, "cells": 6}, "refractive_index": {"mean": 2.58, "standard_error": 0.017, "cells": 4}, "static_dielectric_constant": {"mean": 10.118, "standard_error": 0.384, "cells": 4}, "tauc_gap_ev": {"mean": 1.548, "standard_error": 0.079, "cells": 4}, "mean_coordination": {"mean": 2.77, "standard_error": 0.026, "cells": 6}, "mean_bond_length_angstrom": {"mean": 2.432, "standard_error": 0.003, "cells": 6}, "formation_energy_ev_per_atom": {"mean": -0.247, "standard_error": 0.002, "cells": 6}, "reuss_lower_bound_on_youngs_modulus_gpa": 15.799, "neighbours": {"Ge": {"Ge": {"number": 0.067, "median_distance_angstrom": 2.539}, "Se": {"number": 3.75, "median_distance_angstrom": 2.387}}, "In": {"Se": {"number": 3.972, "median_distance_angstrom": 2.647}}, "Se": {"Ge": {"number": 1.758, "median_distance_angstrom": 2.387}, "In": {"number": 0.372, "median_distance_angstrom": 2.647}, "Se": {"number": 0.036, "median_distance_angstrom": 2.364}}}, "spectrum": {"note": "Near and below the gap it includes the defect states that so fast a quench leaves.", "photon_energy_ev": [0.5, 1.0, 1.5, 2.0, 2.5, 3.0, 3.5, 4.0, 4.5], "epsilon_2": [0.0, 0.043, 0.297, 1.197, 2.559, 4.248, 5.435, 6.073, 6.909]}, "notes_on_the_results": {"remarks": ["HSE06's highest filled and lowest empty levels at Γ, which may be a defect's, lie 1.13, 1.66, 0.94, 1.26 eV apart in the cells. It puts the six levels on each side of the gap 0.52 eV further apart, on average, than r²SCAN does.", "The cells' own indices are 2.561, 2.555, 2.575, 2.630, and those cells' mean density is 4.409 g/cm³."]}, "run_times": ["melt and quench on a learned NEP in LAMMPS, and an anneal on PET-MAD-S 1.6, 6 runs (100 atoms): 1,178 to 1,705 s each on 4 vCPUs (AMD EPYC).", "r²SCAN+rVV10 relaxation in VASP, 6 runs (100 atoms): 537 to 2,840 s each on 16 vCPUs (AMD EPYC).", "r²SCAN response to a field in VASP, 4 runs (100 atoms): 1,456 to 2,818 s each on 16 vCPUs (AMD EPYC).", "r²SCAN+rVV10 force constants in VASP, 4 runs (100 atoms): 499 to 1,047 s each on 16 vCPUs (AMD EPYC).", "r²SCAN+rVV10 elastic constants in VASP, 6 runs (100 atoms): 752 to 1,361 s each on 16 vCPUs (AMD EPYC).", "HSE06 levels in VASP, 4 runs (100 atoms): 189 to 285 s each on 16 vCPUs (AMD EPYC, Intel Xeon).", "r²SCAN optical spectrum in VASP, 4 runs (100 atoms): 496 to 849 s each on 16 vCPUs (AMD EPYC)."]}